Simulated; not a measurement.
{"formula": "C12H33F12N6NaO12Si2", "space_group": "P-1", "property": "effective masses", "method": {"name": "r²SCAN+rVV10 without spin–orbit coupling or phonons, as the bare bands' conductivity masses, averaged over each edge's carriers at 300 K", "program": "The DFT code and BoltzTraP2 26.3.1"}, "notes": ["A carrier's mass is the harmonic mean over directions.", "The distance to the next band is the least at one k-point, among the states within 0.1 eV of the edge.", "A density-of-states mass gives the effective density of states at 300 K, and can lie under the conductivity mass where a band isn't parabolic.", "Values are capped at 50 mₑ. A heavier mass is only rough, and the interpolation's noise can make it far too light.", "Coordinates of k are in the reciprocal axes of the conventional cell.", "The remaining notes are on the crystal's structure and ground state.", "The gap in r²SCAN+rVV10 is typically 20 to 30% too narrow, by our tests."], "caution": "Some of these results are doubtful; see the notes after them.", "structure": {"cell": {"a": 5.467, "b": 10.868, "c": 11.7, "alpha": 107.8, "beta": 102.54, "gamma": 92.97}, "sites": [["Na", "1a", 0, 0, 0], ["Si", "2i", 0.3724, 0.9743, 0.7525], ["C", "2i", 0.0585, 0.7677, 0.2903], ["C", "2i", 0.044, 0.6761, 0.9622], ["C", "2i", 0.1464, 0.3999, 0.404], ["C", "2i", 0.1649, 0.2838, 0.6733], ["C", "2i", 0.2997, 0.5082, 0.3831], ["C", "2i", 0.32, 0.6595, 0.9729], ["O", "2i", 0.0388, 0.23, 0.0666], ["O", "2i", 0.0954, 0.4077, 0.0163], ["O", "2i", 0.2146, 0.2289, 0.575], ["O", "2i", 0.306, 0.6208, 0.4538], ["O", "2i", 0.2918, 0.39, 0.7572], ["O", "2i", 0.4047, 0.4731, 0.2935], ["N", "2i", 0.2213, 0.2708, 0.3472], ["N", "2i", 0.2393, 0.8541, 0.403], ["N", "2i", 0.4527, 0.7676, 0.9498], ["H", "1c", 0, 0.5, 0], ["H", "2i", 0.0081, 0.1769, 0.7713], ["H", "2i", 0.0549, 0.6022, 0.6345], ["H", "2i", 0.1518, 0.6881, 0.2436], ["H", "2i", 0.1276, 0.1995, 0.3681], ["H", "2i", 0.1444, 0.8942, 0.4698], ["H", "2i", 0.1745, 0.4154, 0.5023], ["H", "2i", 0.1859, 0.2474, 0.2529], ["H", "2i", 0.3332, 0.9278, 0.3848], ["H", "2i", 0.3368, 0.5673, 0.9059], ["H", "2i", 0.365, 0.7993, 0.4372], ["H", "2i", 0.3601, 0.2445, 0.0502], ["H", "2i", 0.4111, 0.272, 0.3812], ["H", "2i", 0.3707, 0.7773, 0.8652], ["H", "2i", 0.4094, 0.6579, 0.0652], ["H", "2i", 0.4316, 0.4352, 0.7266], ["H", "2i", 0.4528, 0.8543, 0.0167], ["F", "2i", 0.1142, 0.9684, 0.6416], ["F", "2i", 0.2, 0.0085, 0.8598], ["F", "2i", 0.3028, 0.8113, 0.7265], ["F", "2i", 0.3709, 0.025, 0.1331], ["F", "2i", 0.4557, 0.1339, 0.7824], ["F", "2i", 0.4534, 0.0615, 0.354]], "relaxed_in": "r²SCAN+rVV10", "starting_structure": "a measured one from the Crystallography Open Database"}, "values": {"electron_mass_mₑ": 8.4, "electron_masses_by_direction_mₑ": {"along a": 2.9, "at 16° from c": "over 50", "at 10° from the normal to the ac plane": "over 50"}, "electron_mass_within_layers_mₑ": 5.7, "electron_density_of_states_mass_mₑ": 7.0, "effective_density_of_conduction_states_at_300_K_per_cm3": 4.7e+20, "conduction_bottom_at": "zone-boundary point k = (0, 0.5, 0)", "distance_to_the_next_conduction_band_eV": 0.22, "hole_mass_mₑ": "over 50", "hole_masses_by_direction_mₑ": {"at 28° from a": "over 50", "at 2° from [1−10]": "over 50", "at 7° from the normal to the ab plane": "over 50"}, "hole_mass_within_layers_mₑ": "over 50", "hole_density_of_states_mass_mₑ": 23, "effective_density_of_valence_states_at_300_K_per_cm3": 2.7e+21, "valence_top_at": "zone-boundary point k = (0.5, 0.5, −0.5)", "distance_to_the_next_valence_band_eV": 0.13}, "ground_state": {"method": "r²SCAN+rVV10", "program": "dft", "energy_above_hull_meV_per_atom": 88, "magnetic_order": "none"}, "notes_on_the_results": {"notes": ["Electrons, whose edge lies at the zone-boundary point k = (0, 0.5, 0): 2.92 mₑ along a, 79 at 16° from c and 240 at 10° from the normal to the ac plane, with a harmonic mean of 8.35. Within the layers the mass runs from 2.92 mₑ along a to 160 at 3° from b, with a harmonic mean of 5.74, or 5.52 with the heavier counted as 50. Their density-of-states mass, with all bands and valleys, is 7.01 mₑ. At the edge's own wavevector, the next band lies 0.27 eV higher. Among the states within 0.1 eV of the edge, that vertical distance falls to about 0.22 eV.", "The valence band comes within 0.02 eV of its top at the zone-boundary point k = (0, 0.5, 0) too.", "Holes, whose edge lies at the zone-boundary point k = (0.5, 0.5, −0.5): 870 mₑ at 28° from a, 2200 at 2° from [1−10] and 7500 at 7° from the normal to the ab plane, with a harmonic mean of 1700. Within the layers the mass runs from 880 mₑ at 28° from a to 2200 along [1−10], with a harmonic mean of 1300. Their band comes within 0.02 eV of that edge at the zone-boundary point k = (0, 0.5, 0), where the gap counts as direct. Their density-of-states mass, with all bands and valleys, is 22.9 mₑ. At the edge's own wavevector, the next band lies 0.16 eV lower. Among the states within 0.1 eV of the edge, that vertical distance falls to about 0.13 eV."], "on_the_method": {"known_error": "We have no test on bands as narrow as its electrons' and holes', whose masses depend strongly on the functional, and whose real carriers often hop as small polarons."}}, "run_times": {"this_property": ["r²SCAN+rVV10 single point with band energies, 5 runs (78 atoms, 16 k-points): from 11 s (bands at 1 k-point) to 73 s (bands at 320 k-points) on 16 vCPUs (AMD EPYC), summing to 4.2 min.", "BoltzTraP2, band interpolation and Boltzmann transport (78 atoms, 5 bands, 201 irreducible k-points): 2 s on 4 vCPUs (Intel Xeon).", "Together these used 68 vCPU-minutes."]}}